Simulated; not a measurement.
{"series": "Core levels after adsorption of CoCp(CO)2 on bare silicides and aluminides", "what_changes": "the compound", "about": "These values are gathered from the members' own records, and the series may have further members that aren't given here. A pair of members is compared in the methods that have both. The methods disagree on it if two put it in opposite orders, each by more than any stated margin, and it's otherwise too close to tell if one is within that margin. Signs are counted likewise. A percentage is null where the mean size is within the margin. Agreement between methods doesn't show that they're right.", "quantities": [{"quantity": "Co 2p3/2 binding energy from the Fermi level, in eV", "methods_and_checks": ["Plane-wave PAW DFT in VASP 6.6.1, as the difference of total energies with and without a core hole, corrected on a surface for the hole's periodic images. Each functional takes the same structure, which r²SCAN+rVV10 in our DFT code relaxed, mostly from a learned potential's proposal. Each element's binding energies are tied to one measured line, so the functionals' agreement on their size shows little, and it's their changes between members that test them. The runs have a frozen core, and on our test molecules r²SCAN's 2p shifts of Al, Si, P and S were on average 6 to 7% larger than all-electron PySCF's, by up to 0.6 eV, and some metals' were off by as large a share or more. A small shift whose initial- and final-state parts nearly cancel can be off by a larger one. A member with unlike atoms of an element gives the sort that its note names. Unless the quantity names an element, that atom can be of another element from one member to the next, as the one that binds comes first. Outside metals each face has its own zero, its vacuum level, so a change of binding energy between faces includes that of their potentials, and spectra wouldn't show it as it stands. Members can differ in their site and coverage, and their own records have the known errors."], "members": [{"member": "bare C54-TiSi₂(001)", "note": "2p3/2 of Co in CoCp(CO)2, bonded to 7 C, and to Si and Ti of the surface; its sort is unchecked against measurements", "r²SCAN": 779.43, "RPBE": 779.39, "PBEsol": 779.39}, {"member": "bare CoSi₂(111), ending in a Si–Co–Si trilayer", "note": "2p3/2 of Co in CoCp(CO)2, bonded to 7 C, and to Si of the surface; its own record has a doubt; its sort is unchecked against measurements", "r²SCAN": 779.62, "RPBE": 779.58, "PBEsol": 779.59}, {"member": "bare NiSi(010), in the setting Pnma, whose b is the shortest axis", "note": "2p3/2 of Co in CoCp(CO)2, bonded to 3 C, and to 2 Si and 2 Ni of the surface; its own record has a doubt; its sort is unchecked against measurements", "r²SCAN": 779.0, "RPBE": 779.02, "PBEsol": 779.01}, {"member": "bare NiAl(110)", "note": "2p3/2 of Co in CoCp(CO)2, bonded to 7 C, and to Al of the surface; its sort is unchecked against measurements", "r²SCAN": 779.05, "RPBE": 779.06, "PBEsol": 779.09}, {"member": "bare RuAl(110)", "note": "2p3/2 of Co in CoCp(CO)2, bonded to 7 C, and to 2 Al of the surface; its sort is unchecked against measurements", "r²SCAN": 779.02, "RPBE": 779.04, "PBEsol": 779.06}], "agreement": {"margin": 0.1, "all methods": {"on_each_member's_sign": {"agree": 5, "disagree": 0}, "on_each_pair's_order": {"agree": 7, "disagree": 0, "too_close_to_tell": 3}}, "RPBE against r²SCAN": {"on_each_member's_sign": {"agree": 5, "disagree": 0}, "on_each_pair's_order": {"agree": 7, "disagree": 0, "too_close_to_tell": 3}, "mean_difference": -0.006, "mean_absolute_difference_as_percent_of_the_mean_size": 0.0, "mean_absolute_difference_in_changes_between_members_as_percent_of_their_mean_size": 10.9}, "PBEsol against r²SCAN": {"on_each_member's_sign": {"agree": 5, "disagree": 0}, "on_each_pair's_order": {"agree": 7, "disagree": 0, "too_close_to_tell": 3}, "mean_difference": 0.004, "mean_absolute_difference_as_percent_of_the_mean_size": 0.0, "mean_absolute_difference_in_changes_between_members_as_percent_of_their_mean_size": 13.9}}}, {"quantity": "shift from free CoCp(CO)2's Co bonded to 7 C, in eV", "methods_and_checks": ["Plane-wave PAW DFT in VASP 6.6.1, as the difference of total energies with and without a core hole, corrected on a surface for the hole's periodic images. Each functional takes the same structure, which r²SCAN+rVV10 in our DFT code relaxed, mostly from a learned potential's proposal. Each element's binding energies are tied to one measured line, so the functionals' agreement on their size shows little, and it's their changes between members that test them. The runs have a frozen core, and on our test molecules r²SCAN's 2p shifts of Al, Si, P and S were on average 6 to 7% larger than all-electron PySCF's, by up to 0.6 eV, and some metals' were off by as large a share or more. A small shift whose initial- and final-state parts nearly cancel can be off by a larger one. A member with unlike atoms of an element gives the sort that its note names. Unless the quantity names an element, that atom can be of another element from one member to the next, as the one that binds comes first. Outside metals each face has its own zero, its vacuum level, so a change of binding energy between faces includes that of their potentials, and spectra wouldn't show it as it stands. Members can differ in their site and coverage, and their own records have the known errors."], "members": [{"member": "bare C54-TiSi₂(001)", "note": "2p3/2 of Co in CoCp(CO)2, bonded to 7 C, and to Si and Ti of the surface; counted from free CoCp(CO)2's Co bonded to 7 C; its sort is unchecked against measurements", "r²SCAN": -3.29, "RPBE": -3.28, "PBEsol": -3.2}, {"member": "bare CoSi₂(111), ending in a Si–Co–Si trilayer", "note": "2p3/2 of Co in CoCp(CO)2, bonded to 7 C, and to Si of the surface; counted from free CoCp(CO)2's Co bonded to 7 C; its own record has a doubt; its sort is unchecked against measurements", "r²SCAN": -1.56, "RPBE": -1.69, "PBEsol": -1.64}, {"member": "bare NiSi(010), in the setting Pnma, whose b is the shortest axis", "note": "2p3/2 of Co in CoCp(CO)2, bonded to 3 C, and to 2 Si and 2 Ni of the surface; counted from free CoCp(CO)2's Co bonded to 7 C; its own record has a doubt; its sort is unchecked against measurements", "r²SCAN": -2.76, "RPBE": -2.78, "PBEsol": -2.68}, {"member": "bare NiAl(110)", "note": "2p3/2 of Co in CoCp(CO)2, bonded to 7 C, and to Al of the surface; counted from free CoCp(CO)2's Co bonded to 7 C; its sort is unchecked against measurements", "r²SCAN": -2.6, "RPBE": -2.65, "PBEsol": -2.53}, {"member": "bare RuAl(110)", "note": "2p3/2 of Co in CoCp(CO)2, bonded to 7 C, and to 2 Al of the surface; counted from free CoCp(CO)2's Co bonded to 7 C; its sort is unchecked against measurements", "r²SCAN": -2.7, "RPBE": -2.71, "PBEsol": -2.57}], "agreement": {"margin": 0.1, "all methods": {"on_each_member's_sign": {"agree": 5, "disagree": 0}, "on_each_pair's_order": {"agree": 8, "disagree": 0, "too_close_to_tell": 2}}, "RPBE against r²SCAN": {"on_each_member's_sign": {"agree": 5, "disagree": 0}, "on_each_pair's_order": {"agree": 8, "disagree": 0, "too_close_to_tell": 2}, "mean_difference": -0.04, "mean_absolute_difference_as_percent_of_the_mean_size": 1.7, "mean_absolute_difference_in_changes_between_members_as_percent_of_their_mean_size": 8.8}, "PBEsol against r²SCAN": {"on_each_member's_sign": {"agree": 5, "disagree": 0}, "on_each_pair's_order": {"agree": 8, "disagree": 0, "too_close_to_tell": 2}, "mean_difference": 0.058, "mean_absolute_difference_as_percent_of_the_mean_size": 3.5, "mean_absolute_difference_in_changes_between_members_as_percent_of_their_mean_size": 12.2}}}, {"quantity": "O 1s binding energy from the Fermi level, in eV", "methods_and_checks": ["Plane-wave PAW DFT in VASP 6.6.1, as the difference of total energies with and without a core hole, corrected on a surface for the hole's periodic images. Each functional takes the same structure, which r²SCAN+rVV10 in our DFT code relaxed, mostly from a learned potential's proposal. Each element's binding energies are tied to one measured line, so the functionals' agreement on their size shows little, and it's their changes between members that test them. The runs have a frozen core, and on our test molecules r²SCAN's 2p shifts of Al, Si, P and S were on average 6 to 7% larger than all-electron PySCF's, by up to 0.6 eV, and some metals' were off by as large a share or more. A small shift whose initial- and final-state parts nearly cancel can be off by a larger one. A member with unlike atoms of an element gives the sort that its note names. Unless the quantity names an element, that atom can be of another element from one member to the next, as the one that binds comes first. Outside metals each face has its own zero, its vacuum level, so a change of binding energy between faces includes that of their potentials, and spectra wouldn't show it as it stands. Members can differ in their site and coverage, and their own records have the known errors."], "members": [{"member": "bare C54-TiSi₂(001)", "note": "1s of O in CoCp(CO)2, bonded to C, and to Si and Ti of the surface; its sort is unchecked against measurements", "r²SCAN": 531.68, "RPBE": 531.62, "PBEsol": 531.8}, {"member": "bare CoSi₂(111), ending in a Si–Co–Si trilayer", "note": "1s of O in CoCp(CO)2, bonded to C; the mean of 1 at 531.14 and 1 at 533.01 in r²SCAN; its own record has a doubt; its sort is unchecked against measurements", "r²SCAN": 532.08, "RPBE": 532.01, "PBEsol": 532.12}, {"member": "bare NiSi(010), in the setting Pnma, whose b is the shortest axis", "note": "1s of O in CoCp(CO)2, bonded to C; its own record has a doubt; its sort is unchecked against measurements", "r²SCAN": 531.77, "RPBE": 531.74, "PBEsol": 531.83}, {"member": "bare NiAl(110)", "note": "1s of O in CoCp(CO)2, bonded to C; its sort is unchecked against measurements", "r²SCAN": 531.27, "RPBE": 531.26, "PBEsol": 531.38}, {"member": "bare RuAl(110)", "note": "1s of O in CoCp(CO)2, bonded to C, and to Ru of the surface; its sort is unchecked against measurements", "r²SCAN": 530.83, "RPBE": 530.86, "PBEsol": 531.01}], "agreement": {"margin": 0.1, "all methods": {"on_each_member's_sign": {"agree": 5, "disagree": 0}, "on_each_pair's_order": {"agree": 9, "disagree": 0, "too_close_to_tell": 1}}, "RPBE against r²SCAN": {"on_each_member's_sign": {"agree": 5, "disagree": 0}, "on_each_pair's_order": {"agree": 9, "disagree": 0, "too_close_to_tell": 1}, "mean_difference": -0.028, "mean_absolute_difference_as_percent_of_the_mean_size": 0.0, "mean_absolute_difference_in_changes_between_members_as_percent_of_their_mean_size": 8.3}, "PBEsol against r²SCAN": {"on_each_member's_sign": {"agree": 5, "disagree": 0}, "on_each_pair's_order": {"agree": 9, "disagree": 0, "too_close_to_tell": 1}, "mean_difference": 0.102, "mean_absolute_difference_as_percent_of_the_mean_size": 0.0, "mean_absolute_difference_in_changes_between_members_as_percent_of_their_mean_size": 11.3}}}, {"quantity": "shift from free CoCp(CO)2's O bonded to C, in eV", "methods_and_checks": ["Plane-wave PAW DFT in VASP 6.6.1, as the difference of total energies with and without a core hole, corrected on a surface for the hole's periodic images. Each functional takes the same structure, which r²SCAN+rVV10 in our DFT code relaxed, mostly from a learned potential's proposal. Each element's binding energies are tied to one measured line, so the functionals' agreement on their size shows little, and it's their changes between members that test them. The runs have a frozen core, and on our test molecules r²SCAN's 2p shifts of Al, Si, P and S were on average 6 to 7% larger than all-electron PySCF's, by up to 0.6 eV, and some metals' were off by as large a share or more. A small shift whose initial- and final-state parts nearly cancel can be off by a larger one. A member with unlike atoms of an element gives the sort that its note names. Unless the quantity names an element, that atom can be of another element from one member to the next, as the one that binds comes first. Outside metals each face has its own zero, its vacuum level, so a change of binding energy between faces includes that of their potentials, and spectra wouldn't show it as it stands. Members can differ in their site and coverage, and their own records have the known errors."], "members": [{"member": "bare C54-TiSi₂(001)", "note": "1s of O in CoCp(CO)2, bonded to C, and to Si and Ti of the surface; counted from free CoCp(CO)2's O bonded to C; its sort is unchecked against measurements", "r²SCAN": -3.59, "RPBE": -3.59, "PBEsol": -3.44}, {"member": "bare CoSi₂(111), ending in a Si–Co–Si trilayer", "note": "1s of O in CoCp(CO)2, bonded to C; the mean of 1 at -2.59 and 1 at -0.73 in r²SCAN; counted from free CoCp(CO)2's O bonded to C; its own record has a doubt; its sort is unchecked against measurements", "r²SCAN": -1.66, "RPBE": -1.79, "PBEsol": -1.77}, {"member": "bare NiSi(010), in the setting Pnma, whose b is the shortest axis", "note": "1s of O in CoCp(CO)2, bonded to C; counted from free CoCp(CO)2's O bonded to C; its own record has a doubt; its sort is unchecked against measurements", "r²SCAN": -2.53, "RPBE": -2.59, "PBEsol": -2.52}, {"member": "bare NiAl(110)", "note": "1s of O in CoCp(CO)2, bonded to C; counted from free CoCp(CO)2's O bonded to C; its sort is unchecked against measurements", "r²SCAN": -2.92, "RPBE": -2.99, "PBEsol": -2.89}, {"member": "bare RuAl(110)", "note": "1s of O in CoCp(CO)2, bonded to C, and to Ru of the surface; counted from free CoCp(CO)2's O bonded to C; its sort is unchecked against measurements", "r²SCAN": -3.45, "RPBE": -3.43, "PBEsol": -3.27}], "agreement": {"margin": 0.1, "all methods": {"on_each_member's_sign": {"agree": 5, "disagree": 0}, "on_each_pair's_order": {"agree": 10, "disagree": 0}}, "RPBE against r²SCAN": {"on_each_member's_sign": {"agree": 5, "disagree": 0}, "on_each_pair's_order": {"agree": 10, "disagree": 0}, "mean_difference": -0.048, "mean_absolute_difference_as_percent_of_the_mean_size": 2.0, "mean_absolute_difference_in_changes_between_members_as_percent_of_their_mean_size": 7.7}, "PBEsol against r²SCAN": {"on_each_member's_sign": {"agree": 5, "disagree": 0}, "on_each_pair's_order": {"agree": 10, "disagree": 0}, "mean_difference": 0.052, "mean_absolute_difference_as_percent_of_the_mean_size": 3.4, "mean_absolute_difference_in_changes_between_members_as_percent_of_their_mean_size": 15.1}}}, {"quantity": "C 1s binding energy from the Fermi level, in eV", "methods_and_checks": ["Plane-wave PAW DFT in VASP 6.6.1, as the difference of total energies with and without a core hole, corrected on a surface for the hole's periodic images. Each functional takes the same structure, which r²SCAN+rVV10 in our DFT code relaxed, mostly from a learned potential's proposal. Each element's binding energies are tied to one measured line, so the functionals' agreement on their size shows little, and it's their changes between members that test them. The runs have a frozen core, and on our test molecules r²SCAN's 2p shifts of Al, Si, P and S were on average 6 to 7% larger than all-electron PySCF's, by up to 0.6 eV, and some metals' were off by as large a share or more. A small shift whose initial- and final-state parts nearly cancel can be off by a larger one. A member with unlike atoms of an element gives the sort that its note names. Unless the quantity names an element, that atom can be of another element from one member to the next, as the one that binds comes first. Outside metals each face has its own zero, its vacuum level, so a change of binding energy between faces includes that of their potentials, and spectra wouldn't show it as it stands. Members can differ in their site and coverage, and their own records have the known errors."], "members": [{"member": "bare C54-TiSi₂(001)", "note": "1s of C in CoCp(CO)2, bonded to O and Co, and to 2 Si and Ti of the surface; its sort is unchecked against measurements", "r²SCAN": 284.2, "RPBE": 284.27, "PBEsol": 284.49}, {"member": "bare CoSi₂(111), ending in a Si–Co–Si trilayer", "note": "1s of C in CoCp(CO)2, bonded to O and Co, and to Co of the surface; its own record has a doubt; its sort is unchecked against measurements", "r²SCAN": 285.75, "RPBE": 285.66, "PBEsol": 285.88}, {"member": "bare NiSi(010), in the setting Pnma, whose b is the shortest axis", "note": "1s of C in CoCp(CO)2, bonded to H and 2 C, and to Si of the surface; its own record has a doubt; its sort is unchecked against measurements", "r²SCAN": 283.8, "RPBE": 283.87, "PBEsol": 283.98}, {"member": "bare NiAl(110)", "note": "1s of C in CoCp(CO)2, bonded to O and Co, and to Ni of the surface; its sort is unchecked against measurements", "r²SCAN": 285.7, "RPBE": 285.63, "PBEsol": 285.85}, {"member": "bare RuAl(110)", "note": "1s of C in CoCp(CO)2, bonded to O and Co, and to 2 Ru and Al of the surface; its sort is unchecked against measurements", "r²SCAN": 285.35, "RPBE": 285.36, "PBEsol": 285.57}]}, {"quantity": "shift from free CoCp(CO)2's C bonded to O and Co, in eV", "methods_and_checks": ["Plane-wave PAW DFT in VASP 6.6.1, as the difference of total energies with and without a core hole, corrected on a surface for the hole's periodic images. Each functional takes the same structure, which r²SCAN+rVV10 in our DFT code relaxed, mostly from a learned potential's proposal. Each element's binding energies are tied to one measured line, so the functionals' agreement on their size shows little, and it's their changes between members that test them. The runs have a frozen core, and on our test molecules r²SCAN's 2p shifts of Al, Si, P and S were on average 6 to 7% larger than all-electron PySCF's, by up to 0.6 eV, and some metals' were off by as large a share or more. A small shift whose initial- and final-state parts nearly cancel can be off by a larger one. A member with unlike atoms of an element gives the sort that its note names. Unless the quantity names an element, that atom can be of another element from one member to the next, as the one that binds comes first. Outside metals each face has its own zero, its vacuum level, so a change of binding energy between faces includes that of their potentials, and spectra wouldn't show it as it stands. Members can differ in their site and coverage, and their own records have the known errors."], "members": [{"member": "bare C54-TiSi₂(001)", "note": "1s of C in CoCp(CO)2, bonded to O and Co, and to 2 Si and Ti of the surface; counted from free CoCp(CO)2's C bonded to O and Co; its sort is unchecked against measurements", "r²SCAN": -4.87, "RPBE": -4.62, "PBEsol": -4.53}, {"member": "bare CoSi₂(111), ending in a Si–Co–Si trilayer", "note": "1s of C in CoCp(CO)2, bonded to O and Co, and to Co of the surface; counted from free CoCp(CO)2's C bonded to O and Co; its own record has a doubt; its sort is unchecked against measurements", "r²SCAN": -1.78, "RPBE": -1.82, "PBEsol": -1.79}, {"member": "bare NiSi(010), in the setting Pnma, whose b is the shortest axis", "note": "1s of C in CoCp(CO)2, bonded to O and Co, and to Ni of the surface; counted from free CoCp(CO)2's C bonded to O and Co; its own record has a doubt; its sort is unchecked against measurements", "r²SCAN": -2.39, "RPBE": -2.41, "PBEsol": -2.32}, {"member": "bare NiAl(110)", "note": "1s of C in CoCp(CO)2, bonded to O and Co, and to Ni of the surface; counted from free CoCp(CO)2's C bonded to O and Co; its sort is unchecked against measurements", "r²SCAN": -2.3, "RPBE": -2.3, "PBEsol": -2.21}, {"member": "bare RuAl(110)", "note": "1s of C in CoCp(CO)2, bonded to O and Co, and to 2 Ru and Al of the surface; counted from free CoCp(CO)2's C bonded to O and Co; its sort is unchecked against measurements", "r²SCAN": -2.73, "RPBE": -2.6, "PBEsol": -2.5}], "agreement": {"margin": 0.1, "all methods": {"on_each_member's_sign": {"agree": 5, "disagree": 0}, "on_each_pair's_order": {"agree": 9, "disagree": 0, "too_close_to_tell": 1}}, "RPBE against r²SCAN": {"on_each_member's_sign": {"agree": 5, "disagree": 0}, "on_each_pair's_order": {"agree": 9, "disagree": 0, "too_close_to_tell": 1}, "mean_difference": 0.064, "mean_absolute_difference_as_percent_of_the_mean_size": 3.1, "mean_absolute_difference_in_changes_between_members_as_percent_of_their_mean_size": 11.0}, "PBEsol against r²SCAN": {"on_each_member's_sign": {"agree": 5, "disagree": 0}, "on_each_pair's_order": {"agree": 9, "disagree": 0, "too_close_to_tell": 1}, "mean_difference": 0.144, "mean_absolute_difference_as_percent_of_the_mean_size": 5.3, "mean_absolute_difference_in_changes_between_members_as_percent_of_their_mean_size": 13.0}}}, {"quantity": "shift from free CoCp(CO)2's C bonded to H, 2 C and Co, in eV", "methods_and_checks": ["Plane-wave PAW DFT in VASP 6.6.1, as the difference of total energies with and without a core hole, corrected on a surface for the hole's periodic images. Each functional takes the same structure, which r²SCAN+rVV10 in our DFT code relaxed, mostly from a learned potential's proposal. Each element's binding energies are tied to one measured line, so the functionals' agreement on their size shows little, and it's their changes between members that test them. The runs have a frozen core, and on our test molecules r²SCAN's 2p shifts of Al, Si, P and S were on average 6 to 7% larger than all-electron PySCF's, by up to 0.6 eV, and some metals' were off by as large a share or more. A small shift whose initial- and final-state parts nearly cancel can be off by a larger one. A member with unlike atoms of an element gives the sort that its note names. Unless the quantity names an element, that atom can be of another element from one member to the next, as the one that binds comes first. Outside metals each face has its own zero, its vacuum level, so a change of binding energy between faces includes that of their potentials, and spectra wouldn't show it as it stands. Members can differ in their site and coverage, and their own records have the known errors."], "members": [{"member": "bare C54-TiSi₂(001)", "note": "1s of C in CoCp(CO)2, bonded to H, 2 C and Co; counted from free CoCp(CO)2's C bonded to H, 2 C and Co; its sort is unchecked against measurements", "r²SCAN": -2.27, "RPBE": -2.32, "PBEsol": -2.27}, {"member": "bare CoSi₂(111), ending in a Si–Co–Si trilayer", "note": "1s of C in CoCp(CO)2, bonded to H, 2 C and Co; counted from free CoCp(CO)2's C bonded to H, 2 C and Co; its own record has a doubt; its sort is unchecked against measurements", "r²SCAN": -0.98, "RPBE": -1.12, "PBEsol": -1.1}, {"member": "bare NiSi(010), in the setting Pnma, whose b is the shortest axis", "note": "1s of C in CoCp(CO)2, bonded to H and 2 C, and to Si of the surface; counted from free CoCp(CO)2's C bonded to H, 2 C and Co; its own record has a doubt; its sort is unchecked against measurements", "r²SCAN": -2.39, "RPBE": -2.4, "PBEsol": -2.3}, {"member": "bare NiAl(110)", "note": "1s of C in CoCp(CO)2, bonded to H, 2 C and Co; counted from free CoCp(CO)2's C bonded to H, 2 C and Co; its sort is unchecked against measurements", "r²SCAN": -1.69, "RPBE": -1.81, "PBEsol": -1.74}, {"member": "bare RuAl(110)", "note": "1s of C in CoCp(CO)2, bonded to H, 2 C and Co; counted from free CoCp(CO)2's C bonded to H, 2 C and Co; its sort is unchecked against measurements", "r²SCAN": -1.69, "RPBE": -1.76, "PBEsol": -1.68}], "agreement": {"margin": 0.1, "all methods": {"on_each_member's_sign": {"agree": 5, "disagree": 0}, "on_each_pair's_order": {"agree": 8, "disagree": 0, "too_close_to_tell": 2}}, "RPBE against r²SCAN": {"on_each_member's_sign": {"agree": 5, "disagree": 0}, "on_each_pair's_order": {"agree": 8, "disagree": 0, "too_close_to_tell": 2}, "mean_difference": -0.078, "mean_absolute_difference_as_percent_of_the_mean_size": 4.3, "mean_absolute_difference_in_changes_between_members_as_percent_of_their_mean_size": 9.7}, "PBEsol against r²SCAN": {"on_each_member's_sign": {"agree": 5, "disagree": 0}, "on_each_pair's_order": {"agree": 8, "disagree": 0, "too_close_to_tell": 2}, "mean_difference": -0.014, "mean_absolute_difference_as_percent_of_the_mean_size": 3.0, "mean_absolute_difference_in_changes_between_members_as_percent_of_their_mean_size": 14.1}}}, {"quantity": "shift from the substrate's own line, of a surface atom that the species has changed, in eV", "methods_and_checks": ["Plane-wave PAW DFT in VASP 6.6.1, as the difference of total energies with and without a core hole, corrected on a surface for the hole's periodic images. Each functional takes the same structure, which r²SCAN+rVV10 in our DFT code relaxed, mostly from a learned potential's proposal. Each element's binding energies are tied to one measured line, so the functionals' agreement on their size shows little, and it's their changes between members that test them. The runs have a frozen core, and on our test molecules r²SCAN's 2p shifts of Al, Si, P and S were on average 6 to 7% larger than all-electron PySCF's, by up to 0.6 eV, and some metals' were off by as large a share or more. A small shift whose initial- and final-state parts nearly cancel can be off by a larger one. A member with unlike atoms of an element gives the sort that its note names. Unless the quantity names an element, that atom can be of another element from one member to the next, as the one that binds comes first. Outside metals each face has its own zero, its vacuum level, so a change of binding energy between faces includes that of their potentials, and spectra wouldn't show it as it stands. Members can differ in their site and coverage, and their own records have the known errors."], "members": [{"member": "bare C54-TiSi₂(001)", "note": "2p3/2 of surface Ti bonded to 7 Si, and to O and C of the species; its sort is unchecked against measurements", "r²SCAN": 0.68, "RPBE": 0.63, "PBEsol": 0.63}, {"member": "bare CoSi₂(111), ending in a Si–Co–Si trilayer", "note": "2p3/2 of surface Co bonded to 6 Si, and to C of the species; its own record has a doubt; its sort is unchecked against measurements", "r²SCAN": 0.31, "RPBE": 0.27, "PBEsol": 0.28}, {"member": "bare NiSi(010), in the setting Pnma, whose b is the shortest axis", "note": "2p3/2 of surface Ni bonded to 4 Si, and to C and Co of the species; its own record has a doubt; its sort is unchecked against measurements", "r²SCAN": -0.69, "RPBE": -0.66, "PBEsol": -0.64}, {"member": "bare NiAl(110)", "note": "2p3/2 of surface Ni bonded to 6 Al and 4 Ni, and to C of the species; its sort is unchecked against measurements", "r²SCAN": 0.45, "RPBE": 0.41, "PBEsol": 0.4}, {"member": "bare RuAl(110)", "note": "2p3/2 of surface Al bonded to 6 Ru and 3 Al, and to 2 C and Co of the species; its sort is unchecked against measurements", "r²SCAN": 0.68, "RPBE": 0.65, "PBEsol": 0.64}], "agreement": {"margin": 0.1, "all methods": {"on_each_member's_sign": {"agree": 5, "disagree": 0}, "on_each_pair's_order": {"agree": 9, "disagree": 0, "too_close_to_tell": 1}}, "RPBE against r²SCAN": {"on_each_member's_sign": {"agree": 5, "disagree": 0}, "on_each_pair's_order": {"agree": 9, "disagree": 0, "too_close_to_tell": 1}, "mean_difference": -0.026, "mean_absolute_difference_as_percent_of_the_mean_size": 6.8, "mean_absolute_difference_in_changes_between_members_as_percent_of_their_mean_size": 5.5}, "PBEsol against r²SCAN": {"on_each_member's_sign": {"agree": 5, "disagree": 0}, "on_each_pair's_order": {"agree": 9, "disagree": 0, "too_close_to_tell": 1}, "mean_difference": -0.024, "mean_absolute_difference_as_percent_of_the_mean_size": 7.8, "mean_absolute_difference_in_changes_between_members_as_percent_of_their_mean_size": 7.1}}}]}